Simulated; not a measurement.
{"formula": "La3NbO7", "space_group": "Cmcm", "property": "vacancy", "of": {"defect": "O vacancy", "charge": 0}, "method": {"name": "r²SCAN supercell, relaxed in a fixed cell", "program": "dft", "known_error": "In 25 pure metals the vacancy's energy was 0.3 eV from the measured one on average and up to 1.1 eV off, and O's in twelve oxides 0.8 eV and up to 1.9; no alloy or metallic compound was checked, and of magnetic compounds only two oxides, whose O vacancies were 0.3 and 0.9 eV too high."}, "notes": ["Only the neutral defect was calculated, though in a crystal with a gap a charged one may cost less.", "An element's sites are numbered in the order in which the structure lists them.", "The remaining notes are on the crystal's structure and ground state.", "A measured crystal that otherwise matches it is reported with a distortion to a lower symmetry, which the calculated one lacks.", "In a wide-gap oxide of Ti, V, Nb, Ta, Mo or W, the gap in r²SCAN is typically 0 to 15% below the measured edge of absorption, by our tests."], "structure": {"cell": {"a": 11.194, "b": 7.56, "c": 7.785}, "sites": [["La", "4a", 0, 0, 0], ["La", "8g", 0.2257, 0.3004, 0.25], ["Nb", "4b", 0, 0.5, 0], ["O", "4c", 0, 0.435, 0.25], ["O", "8g", 0.1301, 0.0254, 0.25], ["O", "16h", 0.1244, 0.3149, 0.534]], "relaxed_in": "r²SCAN", "starting_structure": "a calculated one from the Materials Project"}, "values": {"formation_energy_with_its_atom_put_in_its_element_eV": null, "element_as": null, "change_of_net_moment_muB": null}, "ground_state": {"method": "r²SCAN", "program": "dft", "energy_above_hull_meV_per_atom": 0, "magnetic_order": "none"}, "notes_on_the_results": {"notes": ["Its energy isn't settled. It moves atoms over 5.1 Å away by up to 0.5 Å, so the whole supercell is changing its structure. In a supercell of 66 atoms that repeats every 10.3 Å, the calculation gave 5.90 eV for the vacancy on O3, against O₂ molecules. The vacancy is set against the supercell relaxed without it, which lies 0.06 eV under the undistorted crystal. A lone vacancy's energy in this crystal may be very different, so nothing here counts as a value. A learned potential (PET-OMat) gave DFT its first guess."]}, "run_times": {"this_property": ["The learned potential PET-OMat, relaxations of a supercell with a vacancy (65 atoms, 3 defect positions): 65 s on 16 vCPUs (Intel Xeon).", "r²SCAN relaxation in a fixed cell, 8 runs (9 k-points): from 1.9 min (65 atoms, 6 steps) to 37 min (65 atoms, spin-polarised, 11 steps) on 16 vCPUs, summing to 1.9 h.", "r²SCAN relaxation in a fixed cell (65 atoms, 9 k-points, spin-polarised, 11 steps): 55 min on 32 vCPUs (AMD EPYC).", "r²SCAN single point, 17 runs: from 26 s (65 atoms, 9 k-points) to 29 min (65 atoms, 9 k-points, spin-polarised) on 16 vCPUs, summing to 1.7 h.", "r²SCAN single point, 2 runs (22 atoms): 16 s (3×3×3 k-mesh) and 31 s (54 k-points) on 4 vCPUs (Intel Xeon).", "r²SCAN relaxation in a fixed cell, with its SCF unconverged (65 atoms, 9 k-points, spin-polarised): 16 min on 16 vCPUs (AMD EPYC).", "Together these used 91 vCPU-hours.", "Its runs, timed or not, include those on the perfect crystal, but not any shared ones behind its element's energy."]}}